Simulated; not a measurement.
{"material": "amorphous As₄₀Se₄₀Te₂₀", "nominal_atomic_percent": {"As": 40.0, "Se": 40.0, "Te": 20.0}, "how_its_cells_were_made": "A learned potential (a NEP) cooled 6 melts of about 100 atoms (starting temperature 1200 K) at 0.7 K/ps, under 0.3 GPa, and another, PET-MAD, annealed them. VASP, in r²SCAN+rVV10 without spin, then relaxed each glass's atoms and volume at 0 K. The melts were cooled under a load, which was chosen to bring six trial glasses near their measured densities. So fast a quench leaves more disorder than a real glass has, and the composition may really crystallise or unmix.", "cells": 6, "density": {"method": "The volume that VASP's r²SCAN+rVV10 gave after the learned potential's quench.", "known_error": "It was about 4% under the measured density in 32 chalcogenide glasses and films.", "g_per_cm3": 4.79}, "thermal_conductivity": {"method": "Calculated by the harmonic theory of Allen and Feldman, in r²SCAN+rVV10 without spin, by our plane-wave PAW DFT code. That relaxed each cell's atoms again at its volume, to 0.003 eV/Å, and found its force constants by perturbation theory, at 300 eV and Γ. They were interpolated to 4×4×4 wavevectors, with the long-ranged forces of the Born charges. Those forces are left out in cell 1, where the filled and empty levels at that k-point, which may be a defect's, lie within 0.5 eV, and the levels there are smeared by 0.05 eV. A mode's diffusivity sums its couplings to the others by the heat flux, and we gave that sum's delta function a Gaussian's standard deviation of 0.35 to 0.36 meV, which is four spacings of the lower half of the modes. The modes have Bose–Einstein statistics, and the structure is frozen at every temperature. Anharmonicity, the long free paths of sound waves, any electrons' heat and a film's interfaces are left out.", "known_error": "It usually reads low, and it failed its check on changes. For about 35 chalcogenide glasses and films at room temperature, it gave a median of about 0.75 of the measured value, and 0.6 to 1.15 for eight in ten. Most bulk selenides read about 0.7, as did Ge₂Sb₂Te₅, the best-measured film, while one laboratory's films and two Te-rich glasses mostly read high. It followed the changes among bulk Ge–Ga–Se glasses, but among like tellurides it did worse than assuming none. Other temperatures are unchecked, and many such glasses soften or crystallise below 600 K.", "numerical_tests": "In tests on about ten chalcogenide cells, another k-point moved the value at 300 K by up to 4%, and the recommended 500 eV by about 1% at most. Leaving out the Born charges' forces lowered it by 2 to 6%. VASP's force constants, with our own sum, gave 7% more in one cell. Twice the atoms moved GeSe₂'s by −1 ± 3%.", "at_300_k_w_per_m_k": 0.14, "its_standard_error_over_the_cells": 0.002, "by_cell_at_300_k_w_per_m_k": {"1": 0.136, "2": 0.134, "3": 0.147, "4": 0.135, "5": 0.148, "6": 0.138}, "thermal_diffusivity_at_300_k_mm2_per_s": 0.106, "by_temperature_w_per_m_k": {"100 K": 0.128, "150 K": 0.135, "200 K": 0.138, "250 K": 0.139, "300 K": 0.14, "400 K": 0.14, "500 K": 0.141, "600 K": 0.141}}, "minimum_thermal_conductivity": {"method": "Cahill and Pohl's formula, for comparison, with the speeds of sound from Voigt's averages of VASP's r²SCAN+rVV10 elastic constants. For those a learned potential proposed how the ions follow a strain.", "known_error": "It reads high. For about 35 chalcogenides, the value at 300 K was a median 1.3 times the measured one, and 1.1 to 2.1 for eight in ten. Such cells' Young's moduli average about 14% under the measured ones, so the speeds are probably a little low.", "longitudinal_and_transverse_speeds_km_per_s": [2.18, 1.15], "at_300_k_w_per_m_k": 0.25, "at_high_temperature_w_per_m_k": 0.26}, "thermodynamics": {"method": "Our harmonic sums over the same r²SCAN+rVV10 modes of our DFT code, at constant volume.", "known_error": "They weren't checked against measurements. They leave out anharmonicity, expansion, the glass transition and the configurational entropy.", "heat_capacity_j_per_g_k": {"100 K": 0.209, "150 K": 0.244, "200 K": 0.261, "250 K": 0.269, "300 K": 0.274, "400 K": 0.279, "500 K": 0.282, "600 K": 0.283}, "vibrational_entropy_at_300_k_j_per_k_and_mole_of_atoms": 43.6, "zero_point_energy_mev_per_atom": 24.2}, "vibrations": {"method": "Our sums over the same harmonic r²SCAN+rVV10 modes and Allen–Feldman diffusivities of our DFT code, with the cells pooled. A participation ratio is 1 where all atoms share a mode's energy equally.", "known_error": "They weren't checked against measurements. In four cells of various glasses, VASP's wavenumbers agreed within about 5 cm⁻¹ (root mean square). So small a cell describes the lowest band poorly, and overstates a localised mode's participation ratio.", "columns": ["per cent of the modes", "their mean diffusivity in mm²/s", "per cent of the conductivity at 300 K", "their mean participation ratio at Γ", "per cent of the infrared intensity at Γ, by the Born charges of cells 2, 3, 4, 5 and 6"], "by_wavenumber_per_cm": {"0 to 20": [3.2, 0.423, 13.3, 0.38, 0.4], "20 to 40": [10.3, 0.27, 27.3, 0.46, 1.8], "40 to 60": [12.3, 0.186, 22.4, 0.46, 3.5], "60 to 80": [11.5, 0.133, 14.9, 0.44, 4.5], "80 to 100": [9.8, 0.096, 9.1, 0.39, 4.5], "100 to 120": [7.4, 0.056, 4.0, 0.28, 4.8], "120 to 140": [4.9, 0.03, 1.4, 0.19, 3.5], "140 to 160": [2.9, 0.015, 0.4, 0.09, 5.5], "160 to 180": [2.9, 0.016, 0.4, 0.07, 7.1], "180 to 200": [5.8, 0.02, 1.1, 0.1, 13.4], "200 to 220": [7.9, 0.027, 1.9, 0.15, 22.1], "220 to 240": [8.5, 0.025, 1.9, 0.15, 14.2], "240 to 260": [7.8, 0.02, 1.4, 0.15, 9.0], "260 to 280": [4.5, 0.014, 0.6, 0.1, 4.5], "280 to 300": [0.3, 0.002, 0.0, 0.04, 1.1]}}, "dielectric_response": {"method": "Perturbation theory in r²SCAN+rVV10 by our DFT code, on one shifted k-point, with the ions' part from the harmonic modes at Γ. One soft mode can dominate that part in a cell, so these are medians over cells 2, 3, 4, 5 and 6.", "known_error": "These weren't checked against measurements, and defect levels in a quenched cell's gap can inflate them. In 99 chalcogenide cells the electronic constant was a median 6% above that of a method in VASP, and the static one 9%. In cells 2, 3 and 6, the program warned that the k-points may be too few for this response.", "electronic_dielectric_constant": 10.5, "static_dielectric_constant": 16.0, "mean_born_charges_e": {"As": 1.49, "Se": -1.25, "Te": -0.47}}, "run_times": ["r²SCAN+rVV10 relaxation, perturbation theory and Allen–Feldman sums in our DFT code (100 atoms): 977 s on 16 vCPUs (AMD EPYC).", "r²SCAN+rVV10 relaxation, perturbation theory with a field and Allen–Feldman sums in our DFT code, 5 runs (100 atoms): 1,106 to 1,278 s each on 16 vCPUs (AMD EPYC)."]}